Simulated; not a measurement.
{"title": "The resistivity that dilute N adds to PtSi", "method": "Plane-wave PAW DFT in our DFT code, at 570 eV with a Fermi–Dirac smearing of 0.1 eV. In a small cell of 64 sites, PBEsol relaxed each defect from one or more shaken starts with no symmetry, and the lowest end was searched for lower electronic and magnetic states in each functional but LAK, which is run without spin, and only where PBEsol finds no moment. A moment that gains under 0.01 eV is dropped. That form, and up to two within 0.2 eV of it, were then relaxed with their symmetry held in a large cell of 192 sites at the crystal's own lattice, which chose between them. The resistivity is that of a lone defect in the infinite metal, to all orders in the large cell's self-consistent potential (on 3×3×3 k-points), and is averaged over its equivalent sites and orientations. One at.% is one defect for each 100 of the crystal's atoms. At the Si site, a separate search in that small cell began with the guest in holes beside the empty site, or in the place of an unlike neighbour that had moved onto it. A few of its lowest new ends were further starts, and were ranked in the large cell too. One is taken if it's lower by about 0.02 eV or more. At the Si site, a lower form of another sort, with the guest well off that site or a host atom off its own, is given separately, as a pair. Its gain is from the final runs, while the energies of the next lowest ends are the relaxations', so the two can differ. r²SCAN, RPBE and LAK take the same structure, scaled to their own volume of the crystal. It's the cold, dilute limit, with no phonons, clusters or Kondo effect, and with no spin–orbit coupling unless that is named.", "our tests": "In our r²SCAN tests on about ten symmetric defects in six good metals, a denser mesh or a smearing of 0.04 eV changed the resistivity by at most 2%, and a cell of half the size by at most 4% (or 5% for one very weak scatterer). On 28 impurities' places, about twice as many fresh starts of the same kinds found nothing lower by more than about 0.01 eV, but other kinds of start often did. The functionals' spread is no bound on the error. Every guest between the sites also had a separate search, which began with it in a host atom's place. That found a lower form for about one in twelve, all in compounds, and their records give that form or tell of it. About half of all the guests between the sites also had a wider search in VASP, which led to a form lower than ours for about 4% of them, so some of the rest probably have one too. Where H, B, C, N, O, F, P, S, Cl or Ar stands for a host atom, it was also searched from farther off that site. That found a lower form or pair at about one site in five, as their records say. Other guests had that search only in a few roomy hosts. About 600 of the searched sites also had a wider search in VASP, which led to a still lower form or pair at about 4% of them, so some of the rest probably have one too.", "lab check": "This method passed its lab check on elemental metals. The main method differed from the measured residual resistivities of 67 solutes and vacancies, in 12 elemental metals, by 30% on average, where our limit for passing is 35%. The 6 vacancies were off by a factor of 1.6 on average (5 too high), and the 12 solutes in cobalt by a factor of 1.6 on average (11 too low). The worst was a magnetic solute, too low by a factor of 4.9 in r²SCAN, but within a quarter in three other functionals. The main method differed from 6 less certain values, among them Ru's only two, by a factor of 2.3 on average. We found no measurement for Rh, Ir or a compound.", "host": {"formula": "PtSi", "structure": "MnP type", "space group": "Pnma (62)", "a, b and c in PBEsol, Å": [5.58, 3.608, 5.919], "note": "In r²SCAN this crystal distorted by about 0.1 Å throughout its point defects' cells, so PBEsol relaxes it, and the other functionals only take that structure. In our separate runs the perfect crystal also has imaginary harmonic phonons in r²SCAN and RPBE, and very slight ones in PBEsol, though they hadn't converged with their meshes."}, "defects": [{"defect": "N between the sites", "the added resistivity in the dilute limit, in µΩ·cm per at.%, as a mean over directions": {"PBEsol": 38.3, "r²SCAN": 37.8, "RPBE": 39.8, "LAK": 38.2}, "the methods' range, as % of their mean": 5, "that resistivity along each axis, in PBEsol": {"a": 34.7, "b": 33.6, "c": 46.7}, "that resistivity from the small cell, in PBEsol": {"relaxed": 38.5, "relaxed, with spin–orbit coupling": 41.9}, "the relaxed defect, in PBEsol": {"nearest atoms' distances from it, Å (and those of their sites in the perfect crystal)": ["1 Si at 1.74 (1.45)", "2 Si at 1.78 (1.99)", "1 Pt at 2.15 (1.44)"], "largest move of a host atom, Å": 0.76, "swelling of the crystal at a fixed number of sites, Å³, from the stress": 9.6, "Bader charge, e": -2.16, "host atoms' median Bader charges, e": {"Si": 1.13, "Pt": -1.13}}, "search": {"starts": 11, "of which ended in this form": 1, "next lowest ends, in PBEsol": [{"eV higher, in the large cell": 0.05, "nearest atoms": {"Si": 3, "Pt": 1}, "shortest distance, Å": 1.74}, {"eV higher, in the small cell": 0.81, "nearest atoms": {"Si": 2}, "shortest distance, Å": 1.72}, {"eV higher, in the small cell": 1.0, "nearest atoms": {"Si": 2, "Pt": 2}, "shortest distance, Å": 1.73}]}, "doubts": ["Some of these results are doubtful; see the notes after them."], "notes_on_the_results": {"doubts": ["A host atom has moved 0.76 Å from its site, so the name says only how the defect began, and the method is less reliable for it."]}}, {"defect": "N off the middle of the Si site", "the added resistivity in the dilute limit, in µΩ·cm per at.%, as a mean over directions": {"PBEsol": 53.7, "r²SCAN": 54.0, "RPBE": 54.6, "LAK": 55.6}, "the methods' range, as % of their mean": 3, "that resistivity along each axis, in PBEsol": {"a": 40.8, "b": 48.4, "c": 71.8}, "that resistivity from the small cell, in PBEsol": {"relaxed": 52.3, "with the host's atoms left on their sites": 39.6, "relaxed, with spin–orbit coupling": 56.1}, "the relaxed defect, in PBEsol": {"nearest atoms' distances from it, Å (and those of their sites in the perfect crystal)": ["1 Si at 1.73 (1.71)", "1 Si at 1.75 (2.73)", "1 Pt at 2.08 (1.95)"], "largest move of a host atom, Å": 1.0, "distance from the site's middle, Å": 1.21, "swelling of the crystal at a fixed number of sites, Å³, from the stress": 2.7, "Bader charge, e": -1.79, "host atoms' median Bader charges, e": {"Si": 1.14, "Pt": -1.13}}, "search": {"starts": 7, "of which ended in this form": 2, "next lowest ends, in PBEsol": [{"eV higher, in the small cell": 0.7, "nearest atoms": {"Si": 1, "Pt": 1}, "shortest distance, Å": 1.77}, {"eV higher, in the small cell": 0.71, "nearest atoms": {"Si": 1}, "shortest distance, Å": 1.78}, {"eV higher, in the small cell": 1.14, "nearest atoms": {"Pt": 3}, "shortest distance, Å": 2.04}]}, "doubts": ["Some of these results are doubtful; see the notes after them."], "notes_on_the_results": {"doubts": ["A host atom has moved 1.00 Å from its site, so the name says only how the defect began, and the method is less reliable for it.", "Even the large cell's outer half moves by 0.05 Å (rms), where under 0.01 is usual, so the defect's resistivity and energy may depend on the cell.", "In PBEsol it's only metastable, since the same atoms are 1.27 eV lower as a pair: N at a vacancy of Pt, near Pt on the Si site."]}}, {"defect": "N bound to a vacancy on the Pt site", "the added resistivity in the dilute limit, in µΩ·cm per at.%, as a mean over directions": {"PBEsol": 41.0, "r²SCAN": 40.5, "RPBE": 41.9, "LAK": 40.8}, "the methods' range, as % of their mean": 3, "that resistivity along each axis, in PBEsol": {"a": 35.6, "b": 37.2, "c": 50.0}, "that resistivity from the small cell, in PBEsol": {"relaxed": 38.5, "with the host's atoms left on their sites": 32.8, "relaxed, with spin–orbit coupling": 41.3}, "the relaxed defect, in PBEsol": {"nearest atoms' distances from it, Å (and those of their sites in the perfect crystal)": ["1 Si at 1.73 (1.53)", "2 Si at 1.75 (2.02)"], "largest move of a host atom, Å": 0.34, "distance from the site's middle, Å": 1.23, "swelling of the crystal at a fixed number of sites, Å³, from the stress": -2.6, "Bader charge, e": -2.28, "host atoms' median Bader charges, e": {"Si": 1.12, "Pt": -1.12}}, "search": {"starts": 11, "of which ended in this form": 1, "next lowest ends, in PBEsol": [{"eV higher, in the small cell": 0.23, "nearest atoms": {"Si": 4}, "shortest distance, Å": 1.81}, {"eV higher, in the small cell": 0.38, "nearest atoms": {"Si": 4}, "shortest distance, Å": 1.8}, {"eV higher, in the small cell": 0.95, "nearest atoms": {"Si": 3, "Pt": 1}, "shortest distance, Å": 1.79}]}}], "lower pairs": [{"defect": "N at a vacancy of Pt, near Pt on the Si site", "the added resistivity in the dilute limit, in µΩ·cm per at.%, as a mean over directions": {"PBEsol": 59.6, "r²SCAN": 59.2, "RPBE": 61.4, "LAK": 60.2}, "the methods' range, as % of their mean": 4, "its energy less that of N off the middle of the Si site, which has the same atoms, eV": {"PBEsol": -1.27, "r²SCAN": -1.21, "RPBE": -1.04}, "that resistivity along each axis, in PBEsol": {"a": 55.0, "b": 55.7, "c": 68.1}, "that resistivity from the small cell, in PBEsol": {"relaxed": 59.3, "relaxed, with spin–orbit coupling": 64.5}, "the relaxed defect, in PBEsol": {"nearest atoms' distances from it, Å (and those of their sites in the perfect crystal)": ["1 Si at 1.71 (1.57)", "2 Si at 1.75 (1.98)"], "largest move of a host atom, Å": 2.09, "distance from the site's middle, Å": 3.32, "its distance from the nearest site, which is Pt's, Å": 1.27, "host atoms that moved over 1 Å": ["Pt by 2.09 Å, to 0.38 Å from the nearest site, which is Si's"], "swelling of the crystal at a fixed number of sites, Å³, from the stress": -0.7, "Bader charge, e": -2.25, "host atoms' median Bader charges, e": {"Si": 1.13, "Pt": -1.12}}, "search": {"starts": 9, "of which ended in this form": 1, "next lowest ends, in PBEsol": [{"eV higher, in the large cell": 0.3, "nearest atoms": {"Si": 3, "Pt": 1}, "shortest distance, Å": 1.76}, {"eV higher, in the large cell": 1.26, "nearest atoms": {"Si": 2, "Pt": 1}, "shortest distance, Å": 1.73}]}, "doubts": ["Some of these results are doubtful; see the notes after them."], "notes_on_the_results": {"doubts": ["Its PBEsol energy of formation is about 0.4 eV lower than in the small cell, and so may not have converged.", "Even the large cell's outer half moves by 0.04 Å (rms), where under 0.01 is usual, so the defect's resistivity and energy may depend on the cell.", "In PBEsol the pair is hardly bound, if at all, as its energy is -0.01 eV against two separate defects, N bound to a vacancy on the Pt site and Pt on the Si site."]}}], "where it sits": {"about": "Each place's energy over the lowest one's, in eV, with any host atom that it replaces returned to the crystal. Vibrations are left out, and this doesn't say how much dissolves. Those of the lower pairs that have a displaced host atom are left out of all this, and can be the lowest near a bound. The energies depend on the host's chemical potentials, and are given at the two outer bounds, where one of its own point defects costs nothing. A compound that forms a second phase first can stop an eV or more short of either. A functional is left out if those defects lack it, or if in it they would form by themselves. A place that is lowest at both bounds is lowest at any composition, and otherwise these don't settle it.", "at the bound that is rich in Pt": {"between the sites": {"PBEsol": 1.19, "r²SCAN": 1.71, "RPBE": 1.47}, "off the middle of the Si site": {"PBEsol": 1.78, "r²SCAN": 2.23, "RPBE": 1.92}, "bound to a vacancy on the Pt site": {"PBEsol": 0.0, "r²SCAN": 0.0, "RPBE": 0.0}}, "at the bound that is rich in Si": {"between the sites": {"PBEsol": 2.15, "r²SCAN": 2.27, "RPBE": 2.05}, "off the middle of the Si site": {"PBEsol": 3.71, "r²SCAN": 3.34, "RPBE": 3.07}, "bound to a vacancy on the Pt site": {"PBEsol": 0.0, "r²SCAN": 0.0, "RPBE": 0.0}}, "halfway between those": {"between the sites": {"PBEsol": 1.67, "r²SCAN": 1.99, "RPBE": 1.76}, "off the middle of the Si site": {"PBEsol": 2.74, "r²SCAN": 2.78, "RPBE": 2.49}, "bound to a vacancy on the Pt site": {"PBEsol": 0.0, "r²SCAN": 0.0, "RPBE": 0.0}}}, "series": ["The resistivity of N between the sites in conductors for wiring", "The resistivity of foreign atoms between the sites of PtSi", "The resistivity of N in place of an atom in conductors for wiring", "The resistivity of foreign atoms on the Si site of PtSi", "The resistivity of foreign atoms on the Pt site of PtSi", "The resistivity of N paired with a vacancy or a displaced atom in conductors for wiring"], "structures, in PBEsol": {"crystal": {"primitive vectors, Å": [[0.0, -3.6078, 0.0], [-5.5804, 0.0, 0.0], [0.0, 0.0, -5.9187]], "atoms, Å": ["Si -1.7996 -2.7058 -2.4607", "Si -3.7808 -0.9019 -3.4579", "Si -4.5898 -2.7058 -0.4986", "Si -0.9906 -0.9019 -5.42", "Pt -2.8051 -2.7058 -4.7822", "Pt -2.7753 -0.9019 -1.1365", "Pt -0.0149 -2.7058 -4.0958", "Pt -5.5654 -0.9019 -1.8229"], "supercell, in primitive vectors": [[-3, 2, 0], [-3, -2, 0], [3, 0, 2]]}, "N between the sites": {"place in the crystal, Å": [-2.633, -0.902, -2.566], "nearest atoms, from there": ["N 0 0 0", "Si -1.348 0 -1.107", "Si 0.908 1.53 0.118", "Si 0.908 -1.53 0.118", "Pt -0.522 0 2.09", "Pt 2.835 0 0.762", "Pt -0.176 1.863 -2.347", "Pt -0.176 -1.863 -2.347", "Pt -3.048 0 0.788", "Si 1.619 0 -2.856", "Si 1.677 0 2.938", "Si -2.018 1.862 2.116", "Si -2.018 -1.862 2.116", "Pt 2.619 1.806 -1.527", "Pt 2.619 -1.806 -1.527", "Pt -0.106 -3.368 1.388", "Pt -0.106 3.368 1.388", "Pt -2.951 1.82 -1.519", "Pt -2.951 -1.82 -1.519", "Si -1.111 -3.546 -0.876", "Si -1.111 3.546 -0.876", "Pt -0.183 1.967 3.893", "Pt -0.183 -1.967 3.893", "Pt -0.134 0 -4.549", "Si 3.653 1.838 2.074", "Si 3.653 -1.838 2.074"]}, "N off the middle of the Si site": {"place in the crystal, Å": [-1.8, -2.706, -2.461], "nearest atoms, from there": ["N -1.013 0.627 -0.224", "Si -1.608 -0.989 -0.549", "Pt 1.845 0.037 -1.68", "Pt -1.008 1.817 1.476", "Pt 1.801 -1.792 0.656", "Pt -0.968 -2.068 1.44", "Pt 1.828 1.911 0.661", "Pt -0.906 -0.168 -2.652", "Si -2.061 1.712 -1.064", "Si 2.734 0.032 1.903", "Si -2.783 0.097 2.009", "Si 0.756 1.764 -2.931", "Si 0.827 -1.761 2.935", "Si -0.017 3.537 0.022", "Si 0.814 -1.795 -2.951", "Si 0.824 1.82 2.942", "Si -0.024 -3.591 -0.058", "Pt -1.005 -0.1 3.633", "Pt -3.68 -1.665 0.617", "Si 3.569 1.753 -1.003", "Si 3.565 -1.796 -0.992", "Pt -3.823 0.108 -1.66", "Pt -1.032 3.473 -2.299", "Pt 1.802 -3.563 -1.638", "Pt -3.812 1.933 0.637", "Pt 1.762 3.641 -1.634", "Pt -0.941 -3.658 -2.354"]}, "N bound to a vacancy on the Pt site": {"place in the crystal, Å": [-2.805, -2.706, -4.782], "nearest atoms, from there": ["N -0.064 0 1.225", "Si -1.002 -1.473 1.233", "Si -1.002 1.473 1.233", "Si -1.688 0 -1.549", "Si 1.814 -1.751 -0.612", "Si 1.814 1.751 -0.612", "Si 1.17 0 2.431", "Pt 0.022 1.697 -2.274", "Pt 0.022 -1.697 -2.274", "Pt 2.9 0 0.637", "Pt -2.92 0 0.583", "Pt -0.038 -3.318 0.042", "Pt -0.038 3.318 0.042", "Si 1.035 0 -3.62", "Pt 0.052 -1.842 3.738", "Pt 0.052 1.842 3.738", "Si 3.836 0 -1.649", "Si -3.791 1.855 -0.672", "Si -3.791 -1.855 -0.672", "Si -1.788 3.577 -1.631", "Si -1.788 -3.577 -1.631", "Si 0.974 -3.562 2.308", "Si 0.974 3.562 2.308", "Pt -2.714 -1.791 2.907", "Pt -2.714 1.791 2.907", "Pt -2.766 1.794 -2.967", "Pt -2.766 -1.794 -2.967"]}, "N at a vacancy of Pt, near Pt on the Si site": {"place of the site that lost its atom, Å": [-1.8, -2.706, -2.461], "nearest atoms, from there": ["Pt 0.139 0 -0.354", "Pt -1.049 -1.911 1.424", "Pt -1.049 1.911 1.424", "Pt 1.873 1.832 0.688", "Pt 1.873 -1.832 0.688", "Si -1.902 -1.727 -0.903", "Si -1.902 1.727 -0.903", "Si 0.632 -1.358 -2.418", "Si 0.632 1.358 -2.418", "Pt -1.429 0 -2.484", "N 1.626 0 -2.896", "Si -2.745 0 1.922", "Si 2.753 0 1.915", "Si 0.804 1.788 2.92", "Si 0.804 -1.788 2.92", "Si 0.009 -3.57 0.032", "Si 0.009 3.57 0.032", "Pt -1.01 0 3.611", "Si 3.609 1.766 -1.021", "Si 3.609 -1.766 -1.021", "Pt 1.772 -3.373 -1.67", "Pt 1.772 3.373 -1.67", "Pt -3.792 -1.796 0.615", "Pt -3.792 1.796 0.615", "Pt -3.998 0 -1.663", "Pt -1.009 -3.611 -2.266", "Pt -1.009 3.611 -2.266", "Si 2.876 0 -4.059", "Pt 4.646 0 -2.284", "Si 0.121 0 -5.817", "Pt 1.891 -1.841 -5.423", "Pt 1.891 1.841 -5.423"]}}, "run_times": ["PBEsol relaxation of the perfect crystal in our DFT code (8 atoms): 22 s on 8 vCPUs (AMD EPYC).", "PBEsol relaxations from several starts, without symmetry, in our DFT code, 5 runs (64 to 65 atoms): 270 to 3,509 s each on 16 vCPUs (AMD EPYC, Intel Xeon).", "PBEsol relaxation in our DFT code, 3 runs (192 to 193 atoms): 429 to 477 s each on 16 vCPUs (AMD EPYC).", "PBEsol relaxation in our DFT code, in which at least one calculation stopped for want of memory, 3 runs: 528 to 711 s each on 16 vCPUs (AMD EPYC, Intel Xeon).", "PBEsol relaxation in our DFT code, 3 runs (192 to 193 atoms): 31 to 35 s each on one H100.", "PBEsol search for lower electronic states in our DFT code, 4 runs (64 to 65 atoms): 145 to 344 s each on 16 vCPUs (AMD EPYC, Intel Xeon).", "r²SCAN stresses of the perfect crystal, for its volume, in our DFT code (8 atoms): 45 s on 8 vCPUs (AMD EPYC).", "r²SCAN search for lower electronic states in our DFT code, 4 runs (64 to 65 atoms): 357 to 1,198 s each on 16 vCPUs (AMD EPYC, Intel Xeon 6975P-C, Intel Xeon Platinum 8488C).", "RPBE stresses of the perfect crystal, for its volume, in our DFT code (8 atoms): 37 s on 8 vCPUs (AMD EPYC).", "RPBE search for lower electronic states in our DFT code, 4 runs (64 to 65 atoms): 167 to 222 s each on 16 vCPUs (AMD EPYC, AMD EPYC 9R45).", "PBEsol residual resistivity in our DFT code, 9 runs (64 to 193 atoms): 76 to 1,169 s each on 16 vCPUs (AMD EPYC, AMD EPYC 9755, Intel Xeon, Intel Xeon 6975P-C).", "r²SCAN residual resistivity in our DFT code, 4 runs (192 to 193 atoms): 369 to 1,009 s each on 16 vCPUs (AMD EPYC, Intel Xeon 6975P-C).", "RPBE residual resistivity in our DFT code, in which at least one calculation stopped for want of memory, 3 runs: 349 to 820 s each on 16 vCPUs (AMD EPYC, Intel Xeon, Intel Xeon 6975P-C).", "RPBE residual resistivity in our DFT code, 3 runs (192 to 193 atoms): 22 to 30 s each on one H100.", "LAK stresses of the perfect crystal, for its volume, in our DFT code (8 atoms): 73 s on 8 vCPUs (Intel Xeon).", "LAK residual resistivity in our DFT code, in which at least one calculation stopped for want of memory, 4 runs: 294 to 444 s each on 16 vCPUs (AMD EPYC).", "LAK residual resistivity in our DFT code, 4 runs (192 to 193 atoms): 31 to 45 s each on one H100.", "PBEsol+SOC residual resistivity in our DFT code, 3 runs (64 to 65 atoms): 479 to 2,144 s each on 16 vCPUs (AMD EPYC, Intel Xeon).", "PBEsol single point on the perfect supercell in our DFT code, 2 runs (64 to 192 atoms): 10 to 32 s each on 16 vCPUs (AMD EPYC).", "r²SCAN single point on the perfect supercell in our DFT code (192 atoms): 41 s on 16 vCPUs (AMD EPYC).", "RPBE single point on the perfect supercell in our DFT code (192 atoms): 35 s on 16 vCPUs (AMD EPYC).", "PBEsol stresses of the perfect crystal, for its volume, in our DFT code (8 atoms): 42 s on 8 vCPUs (AMD EPYC).", "PBEsol residual resistivity in our DFT code, in which at least one calculation stopped for want of memory: 353 s on 16 vCPUs (AMD EPYC).", "PBEsol residual resistivity in our DFT code (192 atoms): 36 s on one H100.", "PBEsol+SOC residual resistivity in our DFT code, in which at least one calculation stopped for want of memory: 1,210 s on 16 vCPUs (Intel Xeon).", "PBEsol+SOC residual resistivity in our DFT code (64 atoms): 47 s on one H100.", "RPBE residual resistivity in our DFT code (192 atoms): 309 s on 16 vCPUs (AMD EPYC)."]}